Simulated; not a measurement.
{"formula": "Hf3Ni4Bi2Sb2", "space_group": "I-42m", "property": "relaxed structure and formation energy", "method": {"name": "r²SCAN", "program": "dft", "known_error": "On compounds other than oxides and halides in our tests, it missed measured formation enthalpies by 0.06 eV per atom and volumes by 1.6% on average. Its competing phases and elements may have used any of our builds. Put on one zero, their energies agreed within 0.13 meV per atom in nine of ten, but about one magnetic run in fifty ended in another state."}, "notes": ["A learned potential took the relaxation's first steps, and DFT finished it. No distortion of lower symmetry was looked for, except any that an order of spins or orbitals brings, so the crystal may be unstable against one.", "The values with spin–orbit coupling rest on a further run, with no atom moved. All the others leave it out. In our tests on four compounds of Pb, formation energies lay 0.12 eV per atom below measured enthalpies on average without the coupling, and 0.03 below with it.", "The hull is built from a list of measured and predicted phases of these elements, in the same method. Most of those were relaxed by a learned potential and then loosely by DFT, which in a few left the potential's cell as it was.", "In our tests the cohesive energies of 22 transition metals missed by 0.4 eV per atom on average, and a compound carries its elements' errors in proportion.", "Without spin–orbit coupling, which lowers free atoms of Tl, Pb, Bi and Po, the cohesive energy is too high.", "A label such as Hf1 counts that element's sites, in the structure's order.", "Our list of phases has no other structure of this formula, so none was compared."], "caution": "Some of these results are doubtful; see the notes after them.", "values": {"formation_energy_eV_per_atom": -0.504, "energy_above_hull_meV_per_atom": 11, "cohesive_energy_eV_per_atom": 4.81, "band_gap_eV": 0.68, "gap_is_direct": false, "least_direct_gap_eV": 1.09, "density_g_per_cm3": 10.59, "volume_Å3_per_atom": 20.41, "magnetic_order": "none", "formation_energy_with_spin_orbit_eV_per_atom": -0.479, "band_gap_with_spin_orbit_eV": 0.64, "least_direct_gap_with_spin_orbit_eV": 1.01, "dimensions_of_bonding": 3, "is_polar": false, "nearest_neighbours_Å": {"Hf–Ni": 2.54, "Ni–Bi": 2.61, "Ni–Sb": 2.64}, "neighbours": {"Hf1": "4 Ni at 2.54 Å, 4 Sb at 3.06 Å and 2 Bi at 3.21 Å", "Hf2": "4 Ni at 2.63 Å, 2 Sb at 2.99 Å and 4 Bi at 3.07 Å", "Ni": "3 Hf (1 at 2.54 and 2 at 2.63 Å), 2 Bi at 2.61 and 2.66 Å and 2 Sb at 2.64 Å", "Bi": "4 Ni (2 at 2.61 and 2 at 2.66 Å) and 5 Hf (4 at 3.07 and 1 at 3.21 Å)", "Sb": "4 Ni at 2.64 Å and 4 Hf (2 at 2.99 and 2 at 3.06 Å)"}, "lowest_mixture_of_other_formulas": [{"formula": "Hf3Ni4Sb4", "space_group": "I-42m", "share_of_atoms": 0.5, "formation_energy_eV_per_atom": -0.67, "structure_is_from": "OQMD"}, {"formula": "HfNiBi", "space_group": "Pmma", "share_of_atoms": 0.341, "formation_energy_eV_per_atom": -0.393, "structure_is_from": "Alexandria"}, {"formula": "HfNi3", "space_group": "R-3m", "share_of_atoms": 0.091, "formation_energy_eV_per_atom": -0.498, "structure_is_from": "the Materials Project"}, {"formula": "Bi", "share_of_atoms": 0.068}], "energy_above_that_mixture_meV_per_atom": 11}, "structure": {"cell": {"a": 6.129, "c": 11.95}, "sites": [["Hf", "2a", 0, 0, 0], ["Hf", "4d", 0, 0.5, 0.25], ["Ni", "8i", 0.2359, 0.2359, 0.1261], ["Bi", "4e", 0, 0, 0.2689], ["Sb", "4c", 0, 0.5, 0]], "relaxed_in": "r²SCAN", "before_relaxation": {"source": "a calculated one from the Open Quantum Materials Database", "space_group": "I-42m", "cell": {"a": 6.169, "c": 12.021}, "sites": [["Hf", "2a", 0, 0, 0], ["Hf", "4d", 0, 0.5, 0.25], ["Ni", "8i", 0.2355, 0.2355, 0.1257], ["Bi", "4e", 0, 0, 0.2701], ["Sb", "4c", 0, 0.5, 0]]}}, "notes_on_the_results": {"notes": ["With a gap as narrow as this crystal's, r²SCAN can put the wrong valley lowest, as it does in Ge.", "The formation energy is relative to hcp Hf, ferromagnetic fcc Ni, rhombohedral Bi and rhombohedral Sb.", "No moments survive from a start with parallel spins.", "The band gap is indirect, from Γ to a point near k = (0.08, 0, 1). The least direct gap lies at a point near k = (0.33, 0, 1). Here k is in the reciprocal axes of the conventional cell.", "Without spin–orbit coupling, a narrow gap in r²SCAN of a compound of Sb, Te, Hg or Tl can be too wide as well as too narrow."]}, "run_times": {"relaxation_and_ground_state": ["The learned potential PET-OMat, first guess at the structure, which DFT may not use (11 atoms): 11 s on 4 vCPUs (AMD EPYC).", "r²SCAN single point, 4 runs (11 atoms): from 11 s (75 k-points) to 22 s (6×6×6 k-mesh) on 4 vCPUs (AMD EPYC), summing to 72 s.", "r²SCAN relaxation (11 atoms, 75 k-points, 5 steps): 22 s on 4 vCPUs (AMD EPYC).", "r²SCAN single point with band energies, 3 runs (11 atoms, 5×5×5 k-mesh): from 24 s (bands at 35 k-points) to 39 s (bands at 70 k-points) on 4 vCPUs (AMD EPYC), summing to 91 s.", "r²SCAN+SOC single point with band energies (11 atoms, 75 k-points, bands at 10 k-points): 17 s on 16 vCPUs (AMD EPYC).", "Together these used 18 vCPU-minutes."]}}